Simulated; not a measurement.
{"formula": "LaNb3O9", "space_group": "C2/m", "property": "vacancy", "of": {"defect": "O vacancy", "charge": 0}, "method": {"name": "r²SCAN supercell, relaxed in a fixed cell", "program": "dft", "known_error": "In 25 pure metals the vacancy's energy was 0.3 eV from the measured one on average and up to 1.1 eV off, and O's in twelve oxides 0.8 eV and up to 1.9; no alloy or metallic compound was checked, and of magnetic compounds only two oxides, whose O vacancies were 0.3 and 0.9 eV too high."}, "notes": ["Only the neutral defect was calculated, though in a crystal with a gap a charged one may cost less.", "An element's sites are numbered in the order in which the structure lists them.", "The remaining notes are on the crystal's structure and ground state.", "The gap in r²SCAN is typically 20 to 30% too narrow, by our tests."], "caution": "The crystal's structure or ground state is in some doubt; see the notes after the results.", "structure": {"cell": {"a": 16.696, "b": 5.537, "c": 9.747, "beta": 125.32}, "sites": [["La", "4i", 0.1695, 0, 0.0001], ["Nb", "4i", 0.0885, 0, 0.2489], ["Nb", "4i", 0.2412, 0, 0.7294], ["Nb", "4i", 0.4287, 0, 0.2601], ["O", "2a", 0, 0, 0], ["O", "2d", 0, 0.5, 0.5], ["O", "4i", 0.166, 0, 0.4947], ["O", "4i", 0.324, 0, 0.0041], ["O", "8j", 0.0093, 0.2386, 0.7679], ["O", "8j", 0.1641, 0.2432, 0.2298], ["O", "8j", 0.1734, 0.2488, 0.768]], "relaxed_in": "r²SCAN", "starting_structure": "a calculated one from the Materials Project"}, "values": {"formation_energy_with_its_atom_put_in_its_element_eV": null, "element_as": null, "change_of_net_moment_muB": null}, "ground_state": {"method": "r²SCAN", "program": "dft", "energy_above_hull_meV_per_atom": 26, "magnetic_order": "none"}, "notes_on_the_results": {"notes": ["Its energy isn't settled. The crystal itself has a lower form, into which the defect lets it relax. With the atom put back, the supercell of 104 atoms relaxes to 3 meV per atom under the crystal, or 0.33 eV in all. There O has moved furthest, by 0.27 Å, and to within 0.1 Å the space group is P2/c. In a supercell of 104 atoms that repeats every 11.1 Å, the calculation gave 3.74 eV for the vacancy on O4, against O₂ molecules. That is after 0.18 eV was taken off, by an estimate, for electrons or holes that crowd the bands. The vacancy is set against the supercell relaxed without it, which lies 0.33 eV under the undistorted crystal. A lone vacancy's energy in this crystal may be very different, so nothing here counts as a value. A learned potential (PET-OMat) finds the crystal itself ready to distort, as DFT does, so DFT started from the undistorted crystal. Other minima weren't looked for, and one may be lower.", "The remaining notes are on the crystal's structure and ground state.", "The crystal lies 26 meV per atom above another structure of this formula, one from Alexandria in space group P2_1/m."]}, "run_times": {"this_property": ["The learned potential PET-OMat, relaxations of a supercell with a vacancy (103 atoms, 7 defect positions): 7.7 min on 16 vCPUs (AMD EPYC).", "r²SCAN relaxation in a fixed cell, 9 runs (6 k-points): from 41 s (103 atoms, 10 steps) to 2.1 min (103 atoms, 16 steps) on 16 vCPUs (AMD EPYC), summing to 13 min.", "r²SCAN single point, 18 runs: from 8 s (26 atoms, 64 k-points) to 2.1 min (103 atoms, 6 k-points, spin-polarised) on 16 vCPUs (AMD EPYC), summing to 19 min.", "r²SCAN single point (26 atoms, 24 k-points): 14 s on 4 vCPUs (AMD EPYC).", "Together these used 11 vCPU-hours.", "Its runs, timed or not, include those on the perfect crystal, but not any shared ones behind its element's energy."]}}